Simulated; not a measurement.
{"formula": "TlSmSe2", "space_group": "R-3m", "property": "lattice thermal conductivity", "of": {"temperature_K": 300}, "method": {"name": "the phonons' Boltzmann equation with three-phonon, four-phonon and isotope scattering, and wave-like tunnelling between branches, on forces from r²SCAN+rVV10", "program": "Our DFT code, phono3py 4.13 and FourPhonon 1.3, with our own scripts for the force constants", "known_error": "In our test of r²SCAN near 300 K on 44 crystals that are bonded in three dimensions, it lay typically 13% above single crystals' measured values and 50% above polycrystals', and one in ten was off by a factor of 2."}, "notes": ["The crystal is taken as perfectly ordered, and any mixing of its elements on one kind of site, as in a solid solution, would usually lower the conductivity, and greatly if their masses differ widely.", "The conductivity is a mean over directions, for the perfect lattice as it is at 0 K, whether or not that survives to this temperature.", "The force constants were fitted to the forces in 108 randomly displaced supercells, with Born charges found by perturbation theory in our DFT code with r²SCAN.", "The strongest bonds set the cubic forces' share, which says little of a loosely held atom.", "The carriers' medians are weighted by the heat that each mode carries, and that of the free path needn't be the product of the other two. These medians follow whichever modes still carry the heat, so more scattering can raise them.", "Branches are counted from the lowest at each wavevector.", "The phonons' mesh has 3,969 wavevectors, and a listed mode's share of the heat is that of all its equivalent wavevectors together. The modes nearest Γ also stand for the longer waves that the mesh misses, so their shares, and those of the lowest frequencies, depend on the mesh. The four-phonon rates are sampled at random, so the lifetime and share of a mode that is scattered mostly that way can be far off.", "Tunnelling between branches is in the conductivity, and is left out of the shares of the heat and of the medians.", "The 4f levels of Sm, which scatter phonons and hold heat in a real crystal, are left out.", "Wavevectors q are in the reciprocal axes of the conventional cell.", "The vibrations are calculated without spin–orbit coupling, which can shift them with such heavy atoms.", "Our tests of these vibrations against measurement had no crystal with a partly filled 4f shell in the core.", "The remaining notes are on the crystal's structure and ground state.", "Sm is calculated as trivalent, with its 4f electrons held in the core, so their moment and levels are left out. Its PAW file is pslibrary's, regenerated with an added f projector that was set by agreement with VASP.", "Sm's empty 4f level may really lie below the conduction band, and narrow the gap.", "The gap in r²SCAN+rVV10 is typically 20 to 30% too narrow, by our tests.", "The ground state's values with spin–orbit coupling are our DFT code's without it, plus the changes that VASP finds in r²SCAN, since our DFT code can't add it with our PAW files that hold 4f electrons in the core."], "caution": "Some of these results are doubtful; see the notes after them.", "values": {"conductivity_W_per_m_K": 1.5, "conductivity_by_axis_W_per_m_K": {"a": 1.7, "b": 1.7, "c": 1.3}, "isotopically_pure_conductivity_W_per_m_K": 1.6, "conductivity_in_100_nm_grains_W_per_m_K": 1.2, "conductivity_by_axis_within_one_100_nm_grain_W_per_m_K": {"a": 1.4, "b": 1.4, "c": 0.8}, "frequency_below_which_heat_is_carried_in_100_nm_grains_cm-1": {"50%": 57, "90%": 147}, "percent_of_heat_by_the_lowest_three_branches_in_100_nm_grains": 43, "lattice_thermal_diffusivity_mm2_per_s": 1.1, "isochoric_heat_capacity_MJ_per_m3_K": 1.37, "heat_carriers": {"median_free_path_nm": 8.1, "median_speed_km_per_s": 1.6, "median_lifetime_ps": 6.5, "percent_of_heat_capacity_that_carries_half_the_heat": 2.8}, "frequency_below_which_heat_is_carried_cm-1": {"50%": 37, "90%": 143}, "percent_of_heat_by_frequency_cm-1": {"0 to 20": 30, "20 to 40": 22, "40 to 60": 11, "60 to 80": 11, "80 to 100": 8, "100 to 120": 1, "120 to 140": 5, "140 to 160": 8, "over 160": 3}, "percent_of_heat_by_branch": {"1": 22, "2": 16, "3": 17, "4": 7, "5": 12, "6": 9, "7 to 12": 17}, "modes_that_carry_the_most_heat": [{"branch": 3, "at": "q = (1/21, 0, 0)", "equivalent_wavevectors": 6, "frequency_cm-1": 14, "speed_km_per_s": 3.3, "lifetime_ps": 63, "percent_of_heat": 4.2}, {"branch": 2, "at": "q = (1/21, 0, 1/3)", "equivalent_wavevectors": 6, "frequency_cm-1": 12, "speed_km_per_s": 2.0, "lifetime_ps": 150, "percent_of_heat": 3.4}, {"branch": 1, "at": "q = (0, 1/21, 1/3)", "equivalent_wavevectors": 6, "frequency_cm-1": 11, "speed_km_per_s": 1.7, "lifetime_ps": 180, "percent_of_heat": 3.2}, {"branch": 3, "at": "q = (0, 0, 1/3)", "equivalent_wavevectors": 2, "frequency_cm-1": 16, "speed_km_per_s": 3.2, "lifetime_ps": 110, "percent_of_heat": 3.0}, {"branch": 2, "at": "q = (1/21, 1/21, 1/3)", "equivalent_wavevectors": 12, "frequency_cm-1": 16, "speed_km_per_s": 2.0, "lifetime_ps": 44, "percent_of_heat": 1.7}, {"branch": 3, "at": "q = (0, 1/21, 1/3)", "equivalent_wavevectors": 6, "frequency_cm-1": 20, "speed_km_per_s": 3.0, "lifetime_ps": 31, "percent_of_heat": 1.6}, {"branch": 1, "at": "q = (1/21, 0, 1/3)", "equivalent_wavevectors": 6, "frequency_cm-1": 10, "speed_km_per_s": 1.5, "lifetime_ps": 99, "percent_of_heat": 1.3}, {"branch": 1, "at": "q = (1/21, 1/21, 1/3)", "equivalent_wavevectors": 12, "frequency_cm-1": 15, "speed_km_per_s": 1.7, "lifetime_ps": 47, "percent_of_heat": 1.3}], "heat_capacity_weighted_anharmonic_linewidth_percent_of_frequency": 2.5, "cubic_forces_at_classical_thermal_displacements_percent_of_harmonic": 21, "four_phonon_percent_of_heat_carrying_phonons_scattering": 20, "tunnelling_percent_of_conductivity": 4}, "structure": {"cell": {"a": 4.217, "c": 23.036}, "sites": [["Tl", "3a", 0, 0, 0], ["Sm", "3b", 0, 0, 0.5], ["Se", "6c", 0, 0, 0.2369]], "relaxed_in": "r²SCAN+rVV10", "starting_structure": "a calculated one from the Materials Project"}, "ground_state": {"method": "r²SCAN+rVV10", "program": "our DFT code", "energy_above_hull_meV_per_atom": 0, "magnetic_order_without_4f_moments": "none"}, "notes_on_the_results": {"notes": ["The conductivity would be 31% higher without four-phonon scattering, and 1% lower in the relaxation-time approximation.", "Our own correction for the longest sound waves, which phono3py's mesh samples poorly, gives 8% of the conductivity.", "The grains' walls are taken to scatter every phonon. The conductivity in grains includes 0.07 W/(m K) of tunnelling, which was calculated again with the walls' scattering added to the modes' widths. The values by axis within one grain include tunnelling.", "Tunnelling isn't calculated again for the mean values without four-phonon scattering and with one isotope of each element, but is held at 0.07 W/(m K).", "By the fitted force constants, the lowest optical mode at Γ is 44 cm⁻¹, moving the atoms mostly perpendicular to c, with 60% of its kinetic energy on Tl, 25% on Sm and 15% on Se; and the lowest mode of the waves that double the cell, at q = (0, 0, 3/2), is 34 cm⁻¹, moving the atoms mostly perpendicular to c, with 99% of its kinetic energy on Tl. Under 40 cm⁻¹ the fit can be off by tens of cm⁻¹, and can hide a weak instability. A mode can be low because its atoms are heavy, so these shares needn't show which atom is held most loosely.", "A separate calculation of its harmonic spectrum, by frozen waves, found no imaginary mode at its own wavevectors."]}, "run_times": {"this_property": ["Drawing of randomly displaced supercells: 1 s on 4 vCPUs (AMD EPYC).", "Our DFT code, r²SCAN+rVV10 single point, 54 runs: from 11 s (32 atoms, 6 k-points) to 36 s (32 atoms, 24 k-points) on 16 vCPUs (AMD EPYC), summing to 13 min.", "Our DFT code, r²SCAN+rVV10 single point, 58 runs: from 12 s (16 atoms, 2×2×2 k-mesh) to 39 s (20 atoms, 12 k-points) on 4 vCPUs (AMD EPYC), summing to 22 min.", "Our DFT code, r²SCAN DFPT permittivity and Born charges with their ground state (4 atoms, 196 k-points, 256-point k-mesh for the field's response in a reduced basis, 2,376-point k-mesh for the sum of the electric susceptibility): 4.3 min on 4 vCPUs (AMD EPYC).", "phono3py and FourPhonon, phonon Boltzmann transport with three-phonon scattering and randomly sampled four-phonon processes, after a fit of force constants to given forces (4 atoms, 3,969 three-phonon q-points): 3.6 min on 16 vCPUs (AMD EPYC).", "Together these used 6.3 vCPU-hours."]}}